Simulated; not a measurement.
{"formula": "K2NiWO2(PO4)2", "space_group": "P4_12_12", "property": "band gap and magnetic moments under pressure", "method": {"name": "r²SCAN+U (U = 2.4 eV on Ni and 3 eV on W), from cells of slightly less and more volume with the shape and atoms relaxed, at 0 K", "program": "dft", "known_error": "In our tests of r²SCAN on nine mostly stiff crystals without moments, the gap's dE/d ln V was on average 1.0 eV from the measured one and its dE/dP 7 meV per GPa, though a soft crystal's error per GPa can be many times that, and those tests say nothing of a magnet's slopes."}, "notes": ["The slopes leave out spin–orbit coupling, which can change them.", "The remaining notes are on the crystal's structure and ground state.", "In our tests on oxides of divalent Mn or Ni, the gap in r²SCAN with a U was mostly too narrow, by up to 1.8 eV.", "r²SCAN+U can choose the wrong magnetic order, or give one to a crystal that really has none."], "caution": "Some of these results are doubtful; see the notes after them.", "values": {"gap_slope_with_pressure_meV_per_GPa": -10.1, "gap_slope_with_log_volume_eV": 0.82, "least_direct_gap_slope_with_log_volume_eV": -0.1, "log_moment_slope_with_log_volume": -0.04, "hydrostatic_bulk_modulus_GPa": 81.1}, "structure": {"cell": {"a": 9.177, "c": 10.706}, "sites": [["K", "8b", -0.0016, 0.2854, 0.2123], ["Ni", "4a", 0.8632, 0.8632, 0], ["W", "4a", 0.3906, 0.3906, 0], ["P", "8b", 0.1699, 0.6782, 0.0027], ["O", "8b", 0.0082, 0.0442, 0.6319], ["O", "8b", 0.0067, 0.6834, 0.9834], ["O", "8b", 0.0161, 0.2811, 0.778], ["O", "8b", 0.2189, 0.7623, 0.1212], ["O", "8b", 0.2393, 0.2466, 0.6413]], "relaxed_in": "r²SCAN+U (U = 2.4 eV on Ni and 3 eV on W)", "starting_structure": "a measured one from the Crystallography Open Database"}, "ground_state": {"method": "r²SCAN+U", "program": "dft", "energy_above_hull_meV_per_atom": 0, "band_gap_eV": 3.48, "band_gap_with_spin_orbit_eV": 3.4, "magnetic_order": "ferromagnetic", "kind_of_order_is_decided_in_this_method": false}, "notes_on_the_results": {"notes": ["With 2% less and more volume (steps of 0.02 in ln V), and the shape and atoms relaxed, in the same magnetic order, the pressure changes by +1.69 and −1.55 GPa, which is a bulk modulus of 81.1 GPa. Each 1% of volume changes a by 0.36% and c by 0.29%.", "The r²SCAN+U gap changes by −18 meV when squeezed and by +15 meV when stretched, so dE/d ln V is 0.82 eV and dE/dP is −10.1 meV per GPa.", "The least direct gap changes by −1 meV when squeezed and by −5 meV when stretched, so its dE/d ln V is −0.10 eV and its dE/dP is 1.2 meV per GPa. The two sides differ, so that slope is rough.", "The integral of the spin density's size, which is 0.13 μB per atom, changes by +0.09% when squeezed and by −0.09% when stretched, so d ln m/d ln V is −0.04. The net moment doesn't change.", "A slope of under 1 eV in the volume is within the method's error, so even its sign is unsure.", "The remaining notes are on the crystal's structure and ground state.", "The magnetic order is undecided, since the lowest states are too close to rank with confidence."]}, "run_times": {"this_property": ["r²SCAN+U relaxation in a fixed cell, 5 runs (64 atoms, 54 k-points, spin-polarised): from 2.8 min (2 steps) to 7.1 min (7 steps) on 16 vCPUs, summing to 20 min.", "r²SCAN+U single point with band energies, 3 runs (64 atoms, 54 k-points, bands at 24 k-points, spin-polarised): 3.1 to 4.5 min each on 16 vCPUs (Intel Xeon), summing to 11 min.", "Together these used 8.4 vCPU-hours."]}}